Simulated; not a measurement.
{"formula": "NaSeH", "space_group": "R3m", "property": "effective masses", "method": {"name": "r²SCAN without spin–orbit coupling or phonons, as the bare bands' conductivity masses, averaged over each edge's carriers at 300 K", "program": "The DFT code and BoltzTraP2 26.3.1", "known_error": "In our tests against HSE06 with spin–orbit coupling, r²SCAN's mean masses were 8% off for the electrons of 12 semiconductors and 13% off for the holes of nine, which were mostly too light."}, "notes": ["A carrier's mass is the harmonic mean over directions.", "The distance to the next band is the least at one k-point, among the states within 0.1 eV of the edge.", "Spin–orbit coupling splits a degenerate valence top, and can make the holes' density-of-states mass lighter.", "The remaining notes are on the crystal's structure and ground state.", "The gap in r²SCAN is typically 20 to 30% too narrow, by our tests."], "structure": {"cell": {"a": 4.633, "c": 9.366}, "sites": [["Na", "3a", 0, 0, 0], ["H", "3a", 0, 0, 0.3517], ["Se", "3a", 0, 0, 0.5087]], "relaxed_in": "r²SCAN", "starting_structure": "a calculated one from the Alexandria database"}, "values": {"electron_mass_mₑ": 0.29, "electron_masses_by_direction_mₑ": {"in the ab plane": 0.27, "along c": 0.34}, "electron_density_of_states_mass_mₑ": 0.29, "effective_density_of_conduction_states_at_300_K_per_cm3": 3.9e+18, "conduction_bottom_at": "Γ", "distance_to_the_next_conduction_band_eV": 3.41, "hole_mass_mₑ": 1.1, "hole_masses_by_direction_mₑ": {"in the ab plane": 0.95, "along c": 1.9}, "hole_density_of_states_mass_mₑ": 5.3, "effective_density_of_valence_states_at_300_K_per_cm3": 3.1e+20, "valence_top_at": "Γ", "distance_to_the_next_valence_band_eV": 0.0}, "ground_state": {"method": "r²SCAN", "program": "dft", "energy_above_hull_meV_per_atom": 0, "magnetic_order": "none"}, "notes_on_the_results": {"notes": ["Two bands meet at the valence top, to within 5 meV."]}, "run_times": {"this_property": ["r²SCAN single point with band energies, 6 runs (3 atoms, 175 k-points): from 3 s (bands at 1 k-point) to 8 s (bands at 320 k-points) on 4 vCPUs (AMD EPYC), summing to 30 s.", "BoltzTraP2, band interpolation and Boltzmann transport (3 atoms, 3 bands, 623 irreducible k-points): 9 s on 4 vCPUs (Intel Xeon).", "Together these used 2.6 vCPU-minutes."]}}